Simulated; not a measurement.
{"formula": "EuHfS3", "space_group": "Pnma", "property": "magnetic ordering temperature, exchange couplings and magnons", "method": {"name": "r²SCAN+U (U = 5.4 eV on Eu) linear response, with a classical Monte Carlo", "program": "The DFT code and UppASD 6.0.2", "known_error": "It gave 0.5 to 2.9 times the measured one, and came within a quarter for none."}, "notes": ["The spins are turned slightly, with all the electrons free to relax, and the energy is mapped on E = −Σ J e·e over pairs of unit vectors, so a positive J favours parallel spins.", "The magnons are from linear spin-wave theory without anisotropy.", "The Curie–Weiss temperature is much rougher than an ordering temperature, and can have the wrong sign where couplings compete.", "A coupling's neighbours are the number of such pairs that an atom of its first site has, on average.", "With the same couplings, quantum spins S would have mean-field and Curie–Weiss temperatures (S + 1)/S times as large as these classical ones.", "The model leaves out the spins' dipolar energy, which matters where they order at a few kelvin.", "With a U the couplings and magnons may still be too strong. Classical spins order too low, which can hide that in the temperature.", "The values leave out spin–orbit coupling.", "The remaining notes are on the crystal's structure and ground state.", "r²SCAN can make the volume of a compound of divalent Eu 5% too small.", "r²SCAN puts europium's filled 4f states too high, so the real gap may be much wider than r²SCAN's.", "With spin–orbit coupling a gap in r²SCAN is usually too narrow, so it needn't be nearer the real one than the gap without.", "r²SCAN can choose the wrong magnetic order, or give one to a crystal that really has none."], "structure": {"cell": {"a": 7.09, "b": 9.639, "c": 6.607}, "sites": [["Eu", "4c", 0.0901, 0.25, 0.469], ["Hf", "4a", 0, 0, 0], ["S", "4c", 0.4768, 0.25, 0.6089], ["S", "8d", 0.1933, 0.5543, 0.6859]], "relaxed_in": "r²SCAN", "starting_structure": "a calculated one from the Materials Project"}, "values": {"neel_temperature_K": 3.3, "mean_field_temperature_K": 4.2, "curie_weiss_temperature_K": -0.86, "model_keeps_the_order": true, "magnon_bandwidth_meV": 0.4, "fastest_magnon_speed_km_per_s": 0.15, "slowest_magnon_speed_km_per_s": 0.07, "mean_spins_with_what_they_induce_μB": {"Eu": 7.0}, "chief_couplings": [{"pair": "Eu–Eu", "distance_Å": 4.58, "neighbours": 2, "spins": "parallel", "J_meV": 0.06}, {"pair": "Eu–Eu", "distance_Å": 6.27, "neighbours": 4, "spins": "opposed", "J_meV": -0.13}, {"pair": "Eu–Eu", "distance_Å": 6.61, "neighbours": 2, "spins": "parallel", "J_meV": 0.11}, {"pair": "Eu–Eu", "distance_Å": 7.09, "neighbours": 2, "spins": "parallel", "J_meV": 0.04}, {"pair": "Eu–Eu", "distance_Å": 7.57, "neighbours": 2, "spins": "opposed", "J_meV": -0.08}, {"pair": "Eu–Eu", "distance_Å": 7.57, "neighbours": 4, "spins": "opposed", "J_meV": 0.02}, {"pair": "Eu–Eu", "distance_Å": 7.95, "neighbours": 2, "spins": "opposed", "J_meV": -0.01}]}, "ground_state": {"method": "r²SCAN", "program": "dft", "energy_above_hull_meV_per_atom": 0, "magnetic_order": "antiferromagnetic"}, "notes_on_the_results": {"notes": ["Europium's couplings are weak, so they can be sensitive to the PAW data, to the U, and to the orbitals on which that acts, which here are orthogonalised pseudo-atomic ones.", "In this calculation it is an insulator.", "All of one atom's couplings add up to: Eu +1.08 meV. In such a sum each counts as positive where it favours this order. The model fades them out between 7 and 14 Å, and each sum is of the faded ones, though the chief couplings are given whole. In the model, parallel spins lie 0.65 meV per spin above this order, with the structure held.", "In the model this order is stable against every small turn, so no spiral, canting or other order lies lower.", "The response is on a k-mesh of 54 points, with a smearing of 0.05 eV."]}, "run_times": {"this_property": ["r²SCAN+U single point (20 atoms, 36 k-points, spin-polarised, light settings): 72 s on 4 vCPUs (AMD EPYC).", "r²SCAN+U single point with exchange couplings (20 atoms, 54 k-points, spin-polarised): 8.0 min on 16 vCPUs (Intel Xeon).", "UppASD, classical Heisenberg Monte Carlo temperature scan with the model's ground state and spin waves (4 spins and 196 couplings per cell, supercells of some thousands of spins): 1.7 min on 2 vCPUs (AMD EPYC).", "Together these used 2.3 vCPU-hours."]}}